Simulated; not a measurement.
{"material": "amorphous SiO₂/largely crystalline HfO₂ with an oxide layer of Th", "family": "dipole layers between amorphous silica and largely crystalline hafnia", "design": {"dopant": "Th", "codopant": null, "share": 50}, "added_cations_1e14_per_cm2": {"Th": 7.26}, "method": "Learned potentials made this structure. NEP89 quenched the two films, and PET-MAD relaxed them, and then, with every mass set to 25 u, melted the middle of the stack at 5000 K, held it at 3200 K for 4.5 ps, cooled it to 1400 K in 9 ps and then to 100 K, and relaxed it. r²SCAN at 500 eV (PAW, Γ point, dipole correction) then relaxed it for up to 12 steps, towards 0.12 eV/Å. Atoms tagged 0 stayed where the potentials put them, and those tagged 2 moved as one body. The undoped stacks' and crystalline oxides' values were calculated beforehand in the DFT code, with the same PAW files. A threshold shift is the vacuum step of a blank, which is the same stack with a layer of HfO₂, less this stack's.", "check_against_measurements": "This method missed its check: for six elements, differences between mean shifts were 0.32 V off, where 0.25 was allowed and predicting no change gives 0.44. That supports a large change's direction, and not its size. The other quantities are unchecked. No measured shift was compared for Th.", "limits": "There is no silicon channel, gate metal or fixed charge, and the layer was put at the interface by hand. The potentials have no explicit long-range electrostatics. PET-MAD's energies favour large dipoles more than r²SCAN's do, so it probably exaggerates differences between layers. The slab's free faces can set its gap. The melt's height is fixed by an assumed volume for each oxide, which the added thickness mostly repeats.", "note": "This is one small glass. Its step scatters from glass to glass by 0.6 to 1.2 V, depending on the layer, so only the mean of many is a prediction. A state's shares are as the DFT code divides it among the atoms, and another division would give other shares.", "zero_of_the_shifts": "The blank only adds HfO₂ to HfO₂, which should shift nothing, yet its vacuum step lies 0.26 ± 0.05 V from that of the stack with no layer, for an unknown cause. So the zero of these shifts is unsure by about that much, and those from the blank were mostly more negative than the measured ones.", "threshold_shift_of_all_cells_V": {"mean": -0.469, "standard_error": 0.066, "cells": 127, "mean_from_the_stack_with_no_layer": -0.197}, "r2SCAN": {"vacuum_step_hafnia_less_silica_eV": -1.07, "slab_gap_eV": 4.271, "highest_filled_state_shares": {"Si": 0.01, "O": 0.83, "Hf": 0.01, "Th": 0.15}, "lowest_empty_state_shares": {"Si": 0.01, "O": 0.4, "Hf": 0.53, "Th": 0.06}, "threshold_shift_V": -1.013, "largest_force_left_eV_per_angstrom": 0.109, "dopants": {"Th": {"effective_coordination_number": 5.21, "oxygen_bond_angstrom": 2.296, "share_of_its_oxygens_on_Si": 0.44, "share_of_its_oxygens_on_Hf": 0.56}}, "Si_O_Si_bridges": 39, "oxygens_on_one_Si": 18, "O_O_bonds": 0}, "structure_from_the_learned_potentials": {"cell_angstrom": [10.5, 10.5, 30.0], "elements": "Si Si Si O O Si O Si O O O O O Si O Si O Si O O O Si O O Si O O O O O Si Si Si O Si Si O Si O O O O Si O Si O O O O O Si Si O O O Si Si O O O Si O O Si O O O O O O O O Hf O O O Hf O O O O O O O O O O O Hf Hf O O O O Hf O Hf Hf Hf Hf Hf O O O O Hf O Hf O Hf Hf O O O O Hf O O Hf O Hf Hf Hf O O Hf Hf O Hf Hf O O O O Hf O O O O O O O O O O Th O O O Th Th O O Th O O Th O O Th O O O O Th Th O O", "tags": "100000100111101010100010000011111100110000011010001111111110111101101000122212212212222111111221112121211212122211211122211221112212212111221221111111111111111111111111", "positions_angstrom": [[5.567, 3.176, 12.666], [4.351, 6.326, 8.956], [2.448, 8.462, 8.107], [2.838, 4.144, 6.267], [7.627, 9.33, 5.409], [5.653, 1.527, 7.856], [5.179, 0.75, 9.179], [7.677, 0.293, 6.103], [6.146, 0.677, 6.537], [4.078, 0.85, 14.918], [7.573, 10.159, 14.204], [3.96, 6.396, 10.52], [9.784, 8.879, 14.124], [7.079, 5.138, 6.209], [4.555, 6.663, 14.384], [1.261, 4.443, 6.517], [0.271, 3.062, 10.376], [0.442, 7.311, 6.458], [5.383, 9.2, 16.069], [1.574, 8.473, 6.723], [0.241, 3.421, 5.715], [9.214, 2.897, 6.032], [8.689, 6.015, 12.382], [8.537, 1.519, 5.373], [8.112, 7.9, 6.039], [5.745, 7.101, 8.797], [7.882, 7.853, 7.66], [10.353, 6.924, 7.908], [0.85, 5.753, 10.202], [8.526, 3.467, 11.436], [0.345, 7.144, 9.494], [9.554, 2.27, 11.091], [8.051, 4.531, 12.57], [2.636, 3.701, 10.15], [7.291, 6.694, 8.649], [4.309, 4.074, 6.945], [8.781, 0.607, 17.041], [8.258, 8.712, 14.618], [3.362, 9.729, 8.455], [4.557, 2.524, 7.258], [8.149, 4.062, 5.648], [8.451, 0.153, 7.521], [8.473, 1.536, 8.39], [7.884, 6.385, 10.071], [3.929, 10.432, 9.792], [7.405, 5.312, 7.801], [1.486, 8.288, 9.402], [3.285, 7.091, 8.021], [7.002, 2.208, 8.459], [9.685, 7.836, 5.605], [2.343, 8.917, 16.712], [8.515, 7.216, 11.302], [6.408, 4.536, 12.411], [4.704, 2.669, 11.384], [1.928, 8.804, 12.541], [2.777, 3.792, 13.66], [4.356, 9.783, 14.926], [8.93, 1.282, 9.934], [4.856, 9.276, 13.474], [4.376, 4.826, 8.38], [3.106, 2.494, 11.107], [6.527, 1.464, 16.236], [6.482, 1.91, 13.106], [1.163, 4.232, 9.716], [0.984, 4.418, 8.136], [2.881, 1.008, 10.477], [4.586, 9.5, 10.917], [9.368, 2.627, 7.63], [7.628, 8.498, 11.723], [7.318, 6.586, 5.475], [1.026, 5.926, 5.879], [5.529, 4.662, 6.02], [1.122, 10.003, 20.589], [3.785, 6.477, 22.805], [6.272, 1.231, 24.564], [3.785, 9.976, 22.806], [9.164, 1.147, 19.04], [6.314, 6.477, 22.607], [1.067, 6.473, 22.628], [5.277, 4.758, 20.968], [6.271, 4.728, 24.561], [3.472, 1.223, 24.625], [4.997, 1.144, 20.885], [8.712, 8.225, 24.627], [1.026, 4.724, 24.584], [6.272, 8.234, 24.557], [9.041, 2.97, 22.813], [8.215, 2.976, 18.738], [6.735, 9.738, 20.524], [4.178, 8.399, 18.865], [5.182, 8.378, 20.872], [9.676, 6.83, 18.526], [5.96, 7.422, 18.347], [6.314, 9.984, 22.603], [2.323, 6.474, 24.208], [7.675, 1.05, 20.463], [9.276, 6.592, 20.508], [9.051, 4.622, 17.842], [10.159, 1.222, 23.107], [0.934, 2.739, 16.636], [7.564, 9.975, 24.192], [2.907, 9.418, 20.044], [1.068, 9.975, 22.627], [2.524, 4.019, 19.933], [7.706, 5.386, 19.767], [2.323, 2.973, 24.207], [4.589, 4.841, 16.853], [10.156, 4.722, 23.11], [0.731, 4.71, 17.429], [7.564, 6.475, 24.194], [2.323, 9.974, 24.208], [9.041, 9.973, 22.811], [10.409, 8.261, 20.961], [9.459, 3.261, 16.374], [6.316, 2.973, 22.605], [0.987, 3.022, 20.492], [5.071, 2.382, 18.519], [0.117, 10.076, 18.855], [7.564, 2.971, 24.194], [3.472, 8.224, 24.624], [4.903, 4.727, 23.088], [6.867, 10.216, 17.14], [6.037, 6.518, 20.309], [1.069, 2.968, 22.625], [3.787, 2.976, 22.809], [9.635, 8.702, 17.772], [3.746, 0.995, 19.197], [10.212, 4.735, 20.874], [4.902, 8.228, 23.086], [4.904, 1.226, 23.087], [0.754, 8.781, 16.621], [1.028, 8.226, 24.585], [8.71, 4.721, 24.625], [2.294, 3.461, 15.176], [10.157, 8.224, 23.11], [7.696, 5.346, 16.726], [10.274, 1.195, 20.951], [3.0, 7.544, 17.333], [1.028, 1.226, 24.584], [8.714, 1.221, 24.626], [3.924, 6.55, 19.608], [9.042, 6.474, 22.815], [3.47, 4.726, 24.622], [2.208, 1.335, 20.388], [0.385, 1.306, 15.22], [4.541, 2.664, 16.208], [5.506, 10.122, 18.788], [9.878, 7.785, 10.631], [8.037, 9.644, 18.832], [6.363, 10.209, 12.167], [2.817, 5.255, 18.209], [9.879, 1.334, 12.394], [7.346, 7.457, 14.305], [8.518, 1.896, 14.889], [7.676, 7.867, 20.733], [2.436, 5.212, 13.059], [0.871, 10.283, 13.527], [8.15, 8.667, 16.326], [3.116, 10.022, 17.628], [3.514, 7.169, 12.542], [2.724, 2.264, 17.558], [2.827, 9.138, 15.157], [8.391, 3.905, 14.001], [0.249, 2.421, 18.646], [6.037, 6.645, 15.997], [6.452, 3.005, 20.23], [4.453, 3.566, 13.834], [2.372, 2.57, 12.587]]}, "structure_after_r2SCAN": {"cell_angstrom": [10.5, 10.5, 30.0], "elements": "Si Si Si O O Si O Si O O O O O Si O Si O Si O O O Si O O Si O O O O O Si Si Si O Si Si O Si O O O O Si O Si O O O O O Si Si O O O Si Si O O O Si O O Si O O O O O O O O Hf O O O Hf O O O O O O O O O O O Hf Hf O O O O Hf O Hf Hf Hf Hf Hf O O O O Hf O Hf O Hf Hf O O O O Hf O O Hf O Hf Hf Hf O O Hf Hf O Hf Hf O O O O Hf O O O O O O O O O O Th O O O Th Th O O Th O O Th O O Th O O O O Th Th O O", "tags": "100000100111101010100010000011111100110000011010001111111110111101101000122212212212222111111221112121211212122211211122211221112212212111221221111111111111111111111111", "positions_angstrom": [[5.573, 3.287, 12.578], [4.351, 6.326, 8.956], [2.448, 8.462, 8.107], [2.838, 4.144, 6.267], [7.627, 9.33, 5.409], [5.653, 1.527, 7.856], [5.188, 0.748, 9.184], [7.677, 0.293, 6.103], [6.146, 0.677, 6.537], [4.005, 1.056, 14.887], [7.57, 10.294, 14.081], [3.95, 6.416, 10.507], [9.812, 9.09, 14.067], [7.079, 5.138, 6.209], [4.578, 6.855, 14.312], [1.261, 4.443, 6.517], [0.29, 3.047, 10.363], [0.442, 7.311, 6.458], [5.381, 9.407, 15.996], [1.574, 8.473, 6.723], [0.241, 3.421, 5.715], [9.214, 2.897, 6.032], [8.715, 6.1, 12.361], [8.537, 1.519, 5.373], [8.112, 7.9, 6.039], [5.745, 7.101, 8.797], [7.882, 7.853, 7.66], [10.353, 6.924, 7.908], [0.791, 5.758, 10.203], [8.531, 3.564, 11.358], [0.334, 7.158, 9.487], [9.533, 2.332, 11.081], [8.049, 4.626, 12.498], [2.634, 3.734, 10.104], [7.291, 6.694, 8.649], [4.309, 4.074, 6.945], [8.789, 0.774, 16.98], [8.291, 8.875, 14.542], [3.362, 9.729, 8.455], [4.557, 2.524, 7.258], [8.149, 4.062, 5.648], [8.451, 0.153, 7.521], [8.473, 1.536, 8.39], [7.893, 6.398, 10.065], [3.922, 10.436, 9.788], [7.405, 5.312, 7.801], [1.492, 8.285, 9.4], [3.285, 7.091, 8.021], [7.002, 2.208, 8.459], [9.685, 7.836, 5.605], [2.338, 9.147, 16.629], [8.512, 7.28, 11.271], [6.41, 4.64, 12.285], [4.714, 2.734, 11.309], [1.94, 8.953, 12.476], [2.789, 3.937, 13.573], [4.364, 10.002, 14.856], [8.903, 1.303, 9.948], [4.869, 9.534, 13.401], [4.376, 4.826, 8.38], [3.113, 2.544, 11.067], [6.524, 1.626, 16.157], [6.486, 2.031, 13.036], [1.147, 4.251, 9.715], [0.984, 4.418, 8.136], [2.896, 1.044, 10.459], [4.571, 9.481, 10.89], [9.368, 2.627, 7.63], [7.606, 8.562, 11.64], [7.318, 6.586, 5.475], [1.026, 5.926, 5.879], [5.529, 4.662, 6.02], [1.102, 10.28, 20.51], [3.758, 6.75, 22.724], [6.245, 1.503, 24.484], [3.758, 10.249, 22.726], [9.148, 1.402, 18.968], [6.287, 6.75, 22.527], [1.04, 6.746, 22.548], [5.259, 5.021, 20.888], [6.244, 5.001, 24.481], [3.445, 1.496, 24.544], [4.972, 1.437, 20.813], [8.685, 8.497, 24.547], [0.999, 4.996, 24.504], [6.245, 8.506, 24.477], [9.014, 3.243, 22.732], [8.186, 3.215, 18.651], [6.73, 9.988, 20.455], [4.169, 8.663, 18.791], [5.158, 8.644, 20.787], [9.697, 7.111, 18.451], [5.966, 7.716, 18.259], [6.287, 10.257, 22.523], [2.296, 6.747, 24.127], [7.655, 1.302, 20.377], [9.259, 6.865, 20.415], [9.091, 4.834, 17.752], [10.132, 1.494, 23.027], [0.945, 2.958, 16.554], [7.538, 10.248, 24.112], [2.9, 9.73, 19.953], [1.041, 10.248, 22.546], [2.448, 4.326, 19.856], [7.688, 5.648, 19.712], [2.296, 3.245, 24.127], [4.627, 5.055, 16.758], [10.129, 4.994, 23.03], [0.752, 4.94, 17.306], [7.537, 6.747, 24.114], [2.296, 10.247, 24.128], [9.014, 10.245, 22.73], [10.394, 8.535, 20.883], [9.463, 3.442, 16.305], [6.289, 3.246, 22.524], [0.942, 3.3, 20.415], [5.069, 2.634, 18.446], [0.121, 10.347, 18.774], [7.537, 3.244, 24.113], [3.445, 8.497, 24.543], [4.876, 4.999, 23.008], [6.852, 10.387, 17.094], [6.026, 6.778, 20.232], [1.042, 3.241, 22.545], [3.76, 3.248, 22.728], [9.642, 8.978, 17.682], [3.712, 1.258, 19.136], [10.173, 4.999, 20.806], [4.875, 8.501, 23.006], [4.877, 1.499, 23.007], [0.751, 9.061, 16.515], [1.0, 8.498, 24.504], [8.683, 4.994, 24.545], [2.303, 3.647, 15.09], [10.13, 8.497, 23.029], [7.741, 5.584, 16.668], [10.246, 1.455, 20.873], [2.952, 7.775, 17.279], [1.001, 1.498, 24.504], [8.687, 1.493, 24.546], [3.941, 6.805, 19.511], [9.015, 6.746, 22.735], [3.444, 4.998, 24.542], [2.18, 1.621, 20.312], [0.394, 1.5, 15.164], [4.586, 2.86, 16.152], [5.492, 10.381, 18.723], [9.857, 7.849, 10.575], [8.03, 9.86, 18.775], [6.42, 10.346, 12.056], [2.828, 5.502, 18.11], [9.83, 1.448, 12.413], [7.403, 7.599, 14.249], [8.547, 2.013, 14.85], [7.658, 8.127, 20.685], [2.459, 5.341, 12.942], [0.972, 10.463, 13.516], [8.15, 8.876, 16.246], [3.119, 10.259, 17.522], [3.525, 7.351, 12.484], [2.727, 2.51, 17.492], [2.86, 9.293, 15.074], [8.346, 4.003, 13.934], [0.217, 2.697, 18.574], [6.044, 6.852, 15.931], [6.434, 3.26, 20.154], [4.466, 3.702, 13.74], [2.39, 2.655, 12.551]]}, "run_times": ["melt and quench of 2 cells with the learned potential PET-MAD, 64 runs (168 atoms): 2,776 to 5,001 s each on 4 vCPUs (AMD EPYC, Intel Xeon).", "r²SCAN relaxation, 127 runs (168 atoms): 162 to 802 s each on 16 vCPUs (AMD EPYC, Intel Xeon).", "HSE06 single point, 4 runs (168 atoms): 509 to 933 s each on 16 vCPUs (AMD EPYC, Intel Xeon)."]}